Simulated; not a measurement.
{"formula": "Sr6N3HI2", "space_group": "P-3m1", "property": "Bader charges", "method": {"name": "r²SCAN+rVV10, with Bader's analysis of the density", "program": "our DFT code", "known_error": "In our tests on over 100 crystals, our DFT code's and VASP's mean charges of an element differed by 0.01 e in the median, and by about 0.3 e at most, in perchlorates, where our DFT code's match a calculation with all the electrons."}, "notes": ["A Bader charge is not an oxidation state: in a salt it's usually smaller, and in an alloy it also counts how the atoms share the space.", "Our own script averages the atoms' charges, and gives any maximum of the density on a bond between two like atoms of a non-metal or metalloid to those atoms.", "The values leave out spin–orbit coupling.", "The remaining notes are on the crystal's structure and ground state.", "The gap in r²SCAN+rVV10 is typically 20 to 30% too narrow, by our tests."], "structure": {"cell": {"a": 3.937, "c": 21.612}, "sites": [["Sr", "2c", 0, 0, 0.2978], ["Sr", "2d", "1/3", "2/3", 0.0612], ["Sr", "2d", "1/3", "2/3", 0.5797], ["N", "1a", 0, 0, 0], ["N", "2d", "1/3", "2/3", 0.3589], ["H", "1b", 0, 0, 0.5], ["I", "2d", "1/3", "2/3", 0.8205]], "relaxed_in": "r²SCAN+rVV10", "starting_structure": "a calculated one, made by putting other elements into a structure from the Materials Project or the Crystallography Open Database and relaxing it with the learned potential PET-OMat"}, "values": {"mean_charges_e": {"Sr": 1.41, "N": -2.0, "H": -0.8, "I": -0.81}, "mean_basin_volumes_Å3": {"Sr": 19.7, "N": 23.1, "H": 17.4, "I": 42.5}}, "ground_state": {"method": "r²SCAN+rVV10", "program": "our DFT code", "energy_above_hull_meV_per_atom": 9, "magnetic_order": "none"}, "run_times": {"this_property": ["Our DFT code, r²SCAN+rVV10 single point with Bader charges (12 atoms, 200 k-points): 34 s on 4 vCPUs (Intel Xeon)."]}}